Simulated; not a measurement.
{"formula": "U2Pt2Sn", "space_group": "P4_2/mnm", "property": "magnetic ground state among collinear orders", "method": {"name": "r²SCAN", "program": "dft", "known_error": "On compounds of Ce, Yb and the actinides in our tests, it told rightly whether a magnet has a net moment or is an antiferromagnet in 29 of 41, and gave moments to 30 of 43 that have no magnetic order. Its competing phases and elements may have used any of our builds. Put on one zero, their energies agreed within 0.13 meV per atom in nine of ten, but about one magnetic run in fifty ended in another state."}, "notes": ["The moments are spins alone, and a site's is that within a sphere whose radius is about 0.4 of its atom's shortest bond.", "A label such as U1 counts that element's sites, in the structure's order.", "The values with spin–orbit coupling rest on a further run, with no atom moved and the spins started along c. All the others leave it out. A small change in an actinide's spin doesn't show that the coupling matters little.", "A partly filled 5f shell has several states in r²SCAN, and a calculation can end in one that is up to 0.1 eV per atom above the lowest, with another gap and another ranking of the magnetic orders. In our tests, r²SCAN's volumes for metals with moments on uranium ran from 4% too small to 7% too large.", "The moments on uranium are the spins alone, without the orbital moment, which opposes the spin and is usually as large or larger. The real moments on uranium, and their order, may be quite different, and in many such metals they vanish.", "DFT can miss strong correlation in the 5f bands of uranium, so the real states at the Fermi level may be quite different.", "r²SCAN can give a metal moments that are too large, or that the real one lacks, and can choose the wrong order."], "caution": "Some of these results are doubtful; see the notes after them.", "values": {"magnetic_order": "ferrimagnetic", "kind_of_order_is_decided_in_this_method": false, "net_moment_μB_per_formula_unit": 0.09, "magnetisation_T": 0.009, "site_moments_μB": {"U1": 2.17, "U2": -2.13}, "spin_polarisation_at_fermi_level_percent": -23, "with_spin_orbit": {"sizes_of_spin_moments_μB": {"U": 1.97}, "net_spin_moment_μB_per_formula_unit": 0.09}, "without_it_on_the_same_k_points": {"sizes_of_spin_moments_μB": {"U": 2.16}, "net_spin_moment_μB_per_formula_unit": 0.01}, "list_of_orders": [{"order": "the ground state's order (spins opposed in none of the U1–U1 pairs at 3.52 Å, all of the U1–U2 pairs at 3.71 Å and none of the U2–U2 pairs at 4.13 Å)", "energy_meV_per_magnetic_atom": 0.0}, {"order": "parallel spins", "energy_meV_per_magnetic_atom": 0}, {"order": "spins opposed in none of the U1–U1 pairs at 3.52 Å, half of the U1–U2 pairs at 3.71 Å and all of the U2–U2 pairs at 4.13 Å", "energy_meV_per_magnetic_atom": 2.3}, {"order": "spins opposed in all of the U1–U1 pairs at 3.52 Å, all of the U1–U2 pairs at 3.71 Å and all of the U2–U2 pairs at 4.13 Å", "energy_meV_per_magnetic_atom": 11.5}]}, "structure": {"cell": {"a": 7.802, "c": 7.412}, "sites": [["U", "4f", 0.1676, 0.1676, 0], ["U", "4g", 0.3202, 0.6798, 0], ["Pt", "8j", 0.3712, 0.3712, 0.2376], ["Sn", "4d", 0, 0.5, 0.25]], "relaxed_in": "r²SCAN", "starting_structure": "a calculated one from the Materials Project"}, "measured": ["The measured magnetic order is antiferromagnetic, by neutron diffraction, at low temperature (Prokeš et al., 1996).", "A real order can be non-collinear, or repeat over a longer distance than any of the few arrangements that are calculated."], "ground_state": {"method": "r²SCAN", "program": "dft", "energy_above_hull_meV_per_atom": 0}, "notes_on_the_results": {"notes": ["By their coarse meshes of k-points, the list's energies can be several meV off.", "The polarisation is averaged over about 0.1 eV, and is negative since it favours the minority spin.", "The magnetic order is undecided, since the lowest states are too close to rank with confidence. One of them has a net moment of 2.5 μB per formula unit, and the values are for another. Its opposed U moments are equal, as in an antiferromagnet, and it counts as ferrimagnetic only because no symmetry relates their sites. Spins are opposed in all of the U1–U2 pairs at 3.71 Å and in none of the U2–U2 pairs at 3.97 Å.", "This is the lowest state found from 44 collinear starts. The list's distances and energies, per U, are from rougher runs with fewer k-points, on the structure relaxed from parallel spins. With the two compared states relaxed and with the full k-points, this state lies 7.3 meV per U below parallel spins. The list leaves out further states, from +2.6 up.", "Spin–orbit coupling takes the ground state's density of states at the Fermi level from 0.77 to 0.93 per eV per atom. So large a change may come from a sharp peak, and is then unreliable."]}}